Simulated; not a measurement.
{"formula": "CoRuAlSi", "space_group": "Pmmm", "property": "relaxed structure and formation energy", "method": {"name": "r²SCAN", "program": "dft", "known_error": "On magnetic metals in our tests, it missed measured formation enthalpies by 0.08 eV per atom and volumes by 2% on average. Its competing phases and elements may have used any of our builds. Put on one zero, their energies agreed within 0.13 meV per atom in nine of ten, but about one magnetic run in fifty ended in another state."}, "notes": ["A learned potential took the relaxation's first steps, and DFT finished it. No distortion of lower symmetry was looked for, except any that an order of spins or orbitals brings, so the crystal may be unstable against one.", "The hull is built from a list of measured and predicted phases of these elements, in the same method. Most of those were relaxed by a learned potential and then loosely by DFT, which in a few left the potential's cell as it was.", "In our tests the cohesive energies of 22 transition metals missed by 0.4 eV per atom on average, and a compound carries its elements' errors in proportion.", "The states at the Fermi level are averaged over about 0.1 eV.", "Our list of phases has no other structure of this formula, so none was compared.", "r²SCAN puts the magnetic metals Cr, Fe and Co too low in energy beside many of their compounds, so one that has been made can seem unstable, most of all where that element is among its competing phases. In our tests, the formation energies of CoSb, Co₂P, Zr₂Co, HfCo₂, FeGe, FeSi and Cr₃Si lay about 0.1 to 0.2 eV per atom above measured ones, but those of Pt's alloys with Cr or Fe (CrPt₃, FePt, FePt₃ and Fe₃Pt) lay about as far below.", "r²SCAN can give a metal moments that are too large, or that the real one lacks, and can choose the wrong order."], "caution": "Some of these results are doubtful; see the notes after them.", "structure": {"cell": {"a": 2.912, "b": 4.014, "c": 4.034}, "sites": [["Co", "1a", 0, 0, 0], ["Ru", "1g", 0, 0.5, 0.5], ["Al", "1f", 0.5, 0.5, 0], ["Si", "1d", 0.5, 0, 0.5]], "relaxed_in": "r²SCAN", "before_relaxation": {"source": "a calculated one from the Alexandria database", "space_group": "Pmmm", "cell": {"a": 2.944, "b": 4.035, "c": 4.068}, "sites": [["Co", "1a", 0, 0, 0], ["Ru", "1g", 0, 0.5, 0.5], ["Al", "1f", 0.5, 0.5, 0], ["Si", "1d", 0.5, 0, 0.5]]}}, "values": {"formation_energy_eV_per_atom": -0.606, "energy_above_hull_meV_per_atom": 35, "cohesive_energy_eV_per_atom": 5.43, "band_gap_eV": 0.0, "states_at_fermi_level_per_eV_per_atom": 0.22, "unenhanced_sommerfeld_coefficient_mJ_per_K2_per_mol_of_atoms": 0.53, "density_g_per_cm3": 7.57, "volume_Å3_per_atom": 11.79, "magnetic_order": "antiferromagnetic", "kind_of_order_is_decided_in_this_method": false, "net_moment_μB_per_formula_unit": 0.0, "dimensions_of_bonding": 3, "is_polar": false, "nearest_neighbours_Å": {"Co–Al": 2.48, "Ru–Si": 2.48}, "neighbours": {"Co": "4 Al at 2.48 Å, 4 Si at 2.49 Å, 4 Ru at 2.85 Å and 2 Co at 2.91 Å", "Ru": "4 Si at 2.48 Å, 4 Al at 2.49 Å, 4 Co at 2.85 Å and 2 Ru at 2.91 Å", "Al": "4 Co at 2.48 Å, 4 Ru at 2.49 Å, 4 Si at 2.85 Å and 2 Al at 2.91 Å", "Si": "4 Ru at 2.48 Å, 4 Co at 2.49 Å, 4 Al at 2.85 Å and 2 Si at 2.91 Å"}, "lowest_mixture_of_other_formulas": [{"formula": "Co2AlSi", "space_group": "Fm-3m", "share_of_atoms": 0.5, "formation_energy_eV_per_atom": -0.517, "structure_is_by_analogy": true}, {"formula": "Ru2AlSi", "space_group": "P4/mmm", "share_of_atoms": 0.5, "formation_energy_eV_per_atom": -0.764, "structure_is_from": "OQMD"}], "energy_above_that_mixture_meV_per_atom": 35}, "notes_on_the_results": {"notes": ["The formation energy is relative to ferromagnetic fcc Co (lower in r²SCAN than its usual form), hcp Ru, fcc Al and diamond Si.", "The magnetic order is undecided, since the lowest states are too close to rank with confidence.", "Its electrons could fill whole bands, but these overlap the next by at least 1.62 eV."]}, "run_times": {"relaxation_and_ground_state": ["The learned potential PET-OMat, first guess at the structure, which DFT may not use (4 atoms): 11 s on 4 vCPUs (AMD EPYC).", "r²SCAN single point, 11 runs: from 6 s (4 atoms, 648 k-points, light settings) to 14 s (4 atoms, 720 k-points, spin-polarised, light settings) on 4 vCPUs (AMD EPYC), summing to 1.8 min.", "r²SCAN single point (8 atoms, 2,160 k-points, spin-polarised): 19 s on 16 vCPUs (AMD EPYC).", "r²SCAN relaxation, 2 runs (4 atoms, spin-polarised): 10 s (784 k-points, 6 steps) and 20 s (4,320 k-points, 4 steps) on 16 vCPUs (AMD EPYC).", "r²SCAN single point, 4 runs (8 atoms, spin-polarised, light settings): from 27 s (360 k-points) to 40 s (7×7×7 k-mesh) on 4 vCPUs (AMD EPYC), summing to 2.1 min.", "r²SCAN single point, 2 runs (16 atoms, spin-polarised, light settings): 21 s (180 k-points) and 22 s (196 k-points) on 16 vCPUs (AMD EPYC).", "r²SCAN single point with band energies (8 atoms, 2,160 k-points, bands at 380 k-points, spin-polarised): 24 s on 16 vCPUs (AMD EPYC).", "Together these used 47 vCPU-minutes."]}}